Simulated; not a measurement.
{"formula": "Mg2FeCoGe2", "space_group": "Ibam", "property": "relaxed structure and formation energy", "method": {"name": "r²SCAN", "program": "dft", "known_error": "On magnetic metals in our tests, it missed measured formation enthalpies by 0.08 eV per atom and volumes by 2% on average. Its competing phases and elements may have used any of our builds. Put on one zero, their energies agreed within 0.13 meV per atom in nine of ten, but about one magnetic run in fifty ended in another state."}, "notes": ["A learned potential took the relaxation's first steps, and DFT finished it. No distortion of lower symmetry was looked for, except any that an order of spins or orbitals brings, so the crystal may be unstable against one.", "The hull is built from a list of measured and predicted phases of these elements, in the same method. Most of those were relaxed by a learned potential and then loosely by DFT, which in a few left the potential's cell as it was.", "In our tests the cohesive energies of 22 transition metals missed by 0.4 eV per atom on average, and a compound carries its elements' errors in proportion.", "The states at the Fermi level are averaged over about 0.1 eV.", "Our list of phases has no other structure of this formula, so none was compared.", "r²SCAN puts the magnetic metals Cr, Fe and Co too low in energy beside many of their compounds, so one that has been made can seem unstable, most of all where that element is among its competing phases. In our tests, the formation energies of CoSb, Co₂P, Zr₂Co, HfCo₂, FeGe, FeSi and Cr₃Si lay about 0.1 to 0.2 eV per atom above measured ones, but those of Pt's alloys with Cr or Fe (CrPt₃, FePt, FePt₃ and Fe₃Pt) lay about as far below.", "r²SCAN can give a metal moments that are too large, or that the real one lacks, and can choose the wrong order."], "structure": {"cell": {"a": 5.611, "b": 12.496, "c": 5.466}, "sites": [["Mg", "8j", 0.247, 0.3376, 0], ["Fe", "4a", 0, 0, 0.25], ["Co", "4b", 0.5, 0, 0.25], ["Ge", "8j", 0.2524, 0.1167, 0]], "relaxed_in": "r²SCAN", "before_relaxation": {"source": "a calculated one from the Alexandria database", "space_group": "Ibam", "cell": {"a": 5.576, "b": 12.092, "c": 5.583}, "sites": [["Mg", "8j", 0.2472, 0.3411, 0], ["Fe", "4a", 0, 0, 0.25], ["Co", "4b", 0.5, 0, 0.25], ["Ge", "8j", 0.2451, 0.1107, 0]]}}, "values": {"formation_energy_eV_per_atom": -0.173, "energy_above_hull_meV_per_atom": 80, "cohesive_energy_eV_per_atom": 3.6, "band_gap_eV": 0.0, "states_at_fermi_level_per_eV_per_atom": 0.26, "unenhanced_sommerfeld_coefficient_mJ_per_K2_per_mol_of_atoms": 0.6, "density_g_per_cm3": 5.35, "volume_Å3_per_atom": 15.97, "magnetic_order": "ferrimagnetic", "kind_of_order_is_decided_in_this_method": true, "net_moment_μB_per_formula_unit": 0.97, "dimensions_of_bonding": 3, "is_polar": false, "nearest_neighbours_Å": {"Co–Ge": 2.43, "Fe–Ge": 2.45, "Mg–Ge": 2.76}, "neighbours": {"Mg": "5 Ge at 2.76 to 2.89 Å, 2 Co at 2.81 Å and 2 Fe at 2.83 Å", "Fe": "4 Ge at 2.45 Å, 2 Fe at 2.73 Å, 2 Co at 2.81 Å and 4 Mg at 2.83 Å", "Co": "4 Ge at 2.43 Å, 2 Co at 2.73 Å, 2 Fe at 2.81 Å and 4 Mg at 2.81 Å", "Ge": "2 Co at 2.43 Å, 2 Fe at 2.45 Å and 5 Mg at 2.76 to 2.89 Å"}, "shortest_distances_of_other_pairs_Å": {"Mg–Mg": 3.5, "Ge–Ge": 3.9}, "lowest_mixture_of_other_formulas": [{"formula": "Mg2Ge", "space_group": "Fm-3m", "share_of_atoms": 0.5, "formation_energy_eV_per_atom": -0.351, "structure_is_from": "the Materials Project"}, {"formula": "Co2FeGe", "space_group": "Fm-3m", "share_of_atoms": 0.333, "formation_energy_eV_per_atom": -0.205, "structure_is_from": "the Materials Project"}, {"formula": "Fe3Ge", "space_group": "Pm-3m", "share_of_atoms": 0.111, "formation_energy_eV_per_atom": -0.075, "structure_is_from": "the Materials Project"}, {"formula": "Ge", "share_of_atoms": 0.056}], "energy_above_that_mixture_meV_per_atom": 80}, "notes_on_the_results": {"notes": ["The formation energy is relative to hcp Mg, ferromagnetic bcc Fe, ferromagnetic fcc Co (lower in r²SCAN than its usual form) and diamond Ge.", "Its electrons could fill whole bands, but these overlap the next by at least 0.73 eV."]}, "run_times": {"relaxation_and_ground_state": ["The learned potential PET-OMat, first guess at the structure, which DFT may not use (12 atoms): 11 s on 4 vCPUs (AMD EPYC).", "r²SCAN single point (12 atoms, 48 k-points, spin-polarised): 3.7 min on 4 vCPUs (AMD EPYC).", "r²SCAN relaxation, 4 runs: from 14 s (12 atoms, 200 k-points, 6 steps) to 41 s (24 atoms, 100 k-points, spin-polarised, 7 steps) on 16 vCPUs (AMD EPYC), summing to 1.9 min.", "r²SCAN single point, 7 runs (12 atoms, 200 k-points, light settings): from 15 s to 38 s (spin-polarised) on 4 vCPUs (AMD EPYC), summing to 3.5 min.", "r²SCAN single point, 18 runs (spin-polarised): from 10 s (12 atoms, 240 k-points, light settings) to 42 s (24 atoms, 128 k-points, light settings) on 16 vCPUs (AMD EPYC), summing to 7.5 min.", "r²SCAN single point with band energies, 4 runs (12 atoms, 480 k-points, spin-polarised): from 17 s (bands at 52 k-points) to 51 s (bands at 632 k-points) on 16 vCPUs (AMD EPYC), summing to 2.3 min.", "Together these used 3.6 vCPU-hours."]}}